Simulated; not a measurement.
{"formula": "La3Ni", "space_group": "Pnma", "property": "relaxed structure and ground state", "method": {"name": "optB86b-vdW", "program": "VASP 6.6.1", "in_general": "The crystal is relaxed with density functional theory in VASP, a plane-wave PAW code, using optB86b-vdW, a nonlocal van der Waals functional, with spin. DFT starts from a learned potential's guess (PET-MAD or PET-OMat) where that lies near the starting structure, and from the starting structure too where the guess goes far. A few collinear magnetic orders are tried wherever a moment survives, and the relaxation keeps the starting symmetry unless such an order lowers it. All this is at 0 K, for perfectly ordered crystals, without zero-point energy, spin–orbit coupling or a Hubbard U. VASP gives the energies, forces and stresses, and our own optimiser moves the atoms and the cell, with the stress corrected for the finite cutoff."}, "structure": {"cell": {"a": 7.081, "b": 10.084, "c": 6.519}, "sites": [["La", "4c", 0.033, 0.25, 0.1468], ["La", "8d", 0.1708, 0.066, 0.67], ["Ni", "4c", 0.3799, 0.25, 0.9243]], "relaxed_in": "optB86b-vdW", "starting_structure": "a calculated one from the Materials Project", "before_relaxation": {"space_group": "Pnma", "cell": {"a": 7.111, "b": 10.253, "c": 6.682}, "sites": [["La", "4c", 0.0423, 0.25, 0.1447], ["La", "8d", 0.1628, 0.0697, 0.6754], ["Ni", "4c", 0.3789, 0.25, 0.9331]]}}, "values": {"volume_Å3_per_atom": 29.09, "density_g_per_cm3": 6.78, "formation_energy_eV_per_atom": -0.192, "band_gap_eV": 0.0, "magnetic_order": "none"}, "notes_on_the_results": {"notes": ["Relaxed La₃Ni: space group Pnma, 16 atoms in the primitive cell, 29.09 Å³ per atom, 6.78 g/cm³", "Neighbours: La1 has 2 Ni at 2.85 and 3.00 Å (142° apart) and 12 La at 3.70 to 4.00 Å [1 more Ni at 3.88 Å]. La2 has 3 Ni (1 at 2.84, 1 at 2.90 and 1 at 3.58 Å, the nearest two 94° apart) and 11 La at 3.54 to 4.00 Å. Ni has 8 La (6 at 2.84 to 3.00 and 2 at 3.58 Å).", "Formation energy: −0.192 eV per atom, from double hcp La (space group P6_3/mmc) and ferromagnetic fcc Ni (space group Fm-3m).", "Magnetism: no moments. No lower state came from starting with parallel or opposed spins.", "Band gap (optB86b-vdW): none, so it is a metal. The density of states at the Fermi level, averaged over about 0.1 eV, is 1.12 per eV per atom."]}, "run_times": {"this_calculation": ["VASP, optB86b-vdW single point, 19 runs (16 atoms): from 3.5 min (12 k-points, spin-polarised, light settings) to 17 min (72 k-points, spin-polarised, light settings) on 32 vCPUs, summing to 3.2 h.", "The learned potential PET-OMat, finite-difference Hessian to precondition DFT's relaxation (16 atoms): 8 s on 4 vCPUs (AMD EPYC).", "VASP, optB86b-vdW relaxation (16 atoms, 54 k-points, 16 steps): 51 min on 32 vCPUs (Intel Xeon).", "VASP, optB86b-vdW single point with band energies (16 atoms, 96 k-points, bands at 72 k-points): 18 min on 32 vCPUs (Intel Xeon).", "Together these used 140 vCPU-hours."]}}